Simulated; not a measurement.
{"formula": "CaAgP", "space_group": "P-62m", "property": "point defect", "of": {"defect": "Sr on Ag's site"}, "method": {"name": "HSE06 supercell at one k-point, with the atoms held where r²SCAN left them after a search in PBEsol, and corrected for its size", "program": "VASP 6.6.1, with our DFT code for the band gap and the permittivities, and pydefect 0.10.1 for the correction", "known_error": "Twenty donors' levels were 0.13 eV from measured ones on average, but the eight deeper than 0.1 eV were 0.3 off and the worst 1.2; those tests had no host whose gap r²SCAN closes."}, "notes": ["Charges from +1 to −1 were calculated, in a supercell of 54 atoms whose images lie 10.9 Å apart. There, at one mean-value k-point, away from Γ, VASP relaxed eight defect structures with PBEsol, and then, with r²SCAN, the best at each charge that the defect held. A relaxation stops, often at its first step in the second functional, once it is predicted to gain under 4 meV more in the first or 8 meV in the second, and that gain is counted. One that runs out of steps may have up to 50 meV left. The size correction (after Kumagai and Oba) uses a static permittivity of 18 to 25 by axis, from our DFT code's perturbation theory with r²SCAN. That functional gives this crystal next to no gap, so the permittivity is a rough one, from a coarse k-mesh that avoids the points of high symmetry.", "A shallow level's depth isn't the hybrid's own, since the model takes its mass and permittivity from the study in r²SCAN."], "caution": "Some of these results are doubtful; see the notes after them.", "values": {"host_band_gap_eV": 0.15, "stable_charges": [1, 0], "transition_levels": [{"charges": "+1/0", "above_valence_band_eV": 0.15, "below_conduction_band_eV": 0.0, "kind": "shallow donor"}]}, "structure": {"cell": {"a": 7.031, "c": 4.184}, "sites": [["Ca", "3f", 0.4119, 0, 0], ["Ag", "3g", 0.7482, 0, 0.5], ["P", "1a", 0, 0, 0], ["P", "2d", "1/3", "2/3", 0.5]], "relaxed_in": "r²SCAN", "starting_structure": "a measured one from the Crystallography Open Database"}, "ground_state": {"method": "r²SCAN", "program": "our DFT code", "energy_above_hull_meV_per_atom": 0, "magnetic_order": "none"}, "notes_on_the_results": {"notes": ["VASP then ran HSE06 on two of the defect's structures and on the perfect cell, with the atoms held. Those are the states that were stable in r²SCAN or might become so, and the hybrid hasn't tested any other charge. The valence-band top is the perfect cell's highest level, moved by r²SCAN's step from its k-point to the true top, and the gap of 0.2 eV is HSE06's by our DFT code.", "As the Fermi level rises through the gap, the defect's charge goes from +1 to 0. (+1/0) is shallow: no deeper state of its electron was found, and a hydrogen-like model with a calculated band mass of 0.18 free-electron masses binds it by under 0.01 eV. No negative state was found to be stable in the gap.", "Counting from the valence-band top, the study from r²SCAN's energies, in the same gap, has (+1/0) shallow, under 0.01 eV from the conduction-band bottom by a hydrogen-like model.", "At a charge of +1, it has 4 P at 2.80 to 2.85 Å, 2 Ag at 3.09 Å and 6 Ca at 3.36 to 3.41 Å, where Ag had 4 P at 2.68 to 2.74 Å, 2 Ag at 3.07 Å and 6 Ca at 3.16 to 3.28 Å.", "In HSE06 some of the charge is in a band at a charge of 0, so that state is left out.", "At a charge of −1 the extra electrons spread widely from each of the search's usual starting structures that settled in PBEsol, whose conduction band lies too low. So three distorted starting structures were relaxed again at a k-point where that band lies 0.14 eV higher. None gave a settled structure with those electrons localised in the gap. A DX centre isn't ruled out.", "These further numbers aren't settled. A state at a charge of 0 isn't counted, since some of the charge is in a band. If it is counted, then by HSE06's own states, at +1 and 0, (+1/0) lies 0.93 eV inside the conduction band. The energy of so spread an electron depends on the cell. At its one k-point, the perfect crystal's lowest empty level lies 1.17 eV above the conduction-band bottom, and the electron gains up to 0.12 eV by exchange with itself.", "With so narrow a gap in r²SCAN the bands are far from parabolic, so the band mass is rough, and so is a shallow level's depth. Only the nearest neighbours are listed, so longer bonds may be left out.", "In r²SCAN the crystal's bands meet or nearly do, so its step to the valence-band top is rough.", "The remaining notes are on the crystal's structure and ground state.", "The ground state's bands, in r²SCAN, touch or overlap only slightly, and that functional can close a real gap."]}, "run_times": {"this_property": ["Our DFT code, r²SCAN single point (9 atoms, 96 k-points): 9 s on 4 vCPUs (AMD EPYC).", "Our DFT code, HSE06 single point with band energies, 3 runs (9 atoms, 112 k-points): from 54 s (bands at 1 k-point) to 71 s (bands at 3 k-points) on 16 vCPUs (AMD EPYC), summing to 3.1 min.", "Our DFT code, r²SCAN single point with band energies (9 atoms, 112 k-points, bands at 4 k-points): 10 s on 4 vCPUs (AMD EPYC).", "Our DFT code, r²SCAN DFPT permittivity and Born charges with their ground state (9 atoms, 54 k-points): 4.7 min on 4 vCPUs (AMD EPYC).", "Our DFT code, r²SCAN DFPT Γ-point phonons with their ground state (9 atoms, 54 k-points): 16 min on 4 vCPUs (AMD EPYC).", "pydefect, finite-size charge corrections, 8 runs: 2 to 3 s each on 4 vCPUs (AMD EPYC), summing to 23 s.", "Its runs, timed or not, include those on the perfect crystal, and the semilocal search for the defect's structures."]}}